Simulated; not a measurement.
{"step": "HCN* → CN* + H*", "face": "Ir(111)", "about": "Part of a network of reactions for the thermal atomic layer deposition of Ir on itself. The slab was cut from the crystal at rev-vdW-DF2's lattice (a = 3.859 Å), and is 11.1 Å thick, with its lowest 67% of atoms held. In rev-vdW-DF2's tests of this slab with Cl, CO and an adatom, a finer k-mesh than the energies' moved an energy of adsorption by up to 0.02 eV (1.0%), a wider cell (where the site was the same) by 0.05 eV (2.3%), and more held layers by 0.06 eV (2.9%), where the percentages are of those energies' mean size.", "method": "Plane-wave PAW DFT in our DFT code. rev-vdW-DF2 made the structures and vibrations, from starts that learned potentials proposed, and r²SCAN+rVV10, optB88-vdW and RPBE are single points on those structures. optB88-vdW is close kin to rev-vdW-DF2, so their agreement shows little, and RPBE has no dispersion, so it binds large fragments too weakly. A star marks what is adsorbed. Each fragment is alone in its cell on a clean face, where a film that grows is crowded and rough. Energies are electronic, with no zero-point energy unless they say so. The slab is Ir96, with its lowest 64 atoms held, in a cell of 1.03 nm² by 27.5 Å, with a dipole correction. Its k-mesh is 2×2 shifted for structures and 3×3 shifted for energies, which are extrapolated from a Gaussian smearing of 0.2 eV. Each energy had a search for lower electronic states. rev-vdW-DF2's also tested for a magnet, and the other methods have spin only where it found one. Wavenumbers are with the slab held still, so by the reduced mass the stretch of a bond to one of its atoms is too low, by up to about half where that atom is much the lighter. Reactants and products are each at their lowest found, and apart, from runs that aren't among those timed here. Free molecules and solids were relaxed in rev-vdW-DF2 too, in cells and meshes of their own, and each method has one cutoff for them and the slab. Atoms count as bonded within 1.22 times the sum of their covalent radii plus 0.1 Å, and hollows of different stacking aren't told apart.", "search": "The learned potential PET-MAD began 18 scans and 40 guesses with the bonds half made, and refined the lowest, which it also tried at 24 other places. Another learned potential climbed from 32 copies of the lowest tops. DFT tried 4 of the lowest paths, and a lower one may exist. Moves between sites and conformers are taken to be faster than the step. One calculator jumped between all these structures, which is the likely cause of any warning on its trajectory's energy.", "known_errors": ["Against 15 barriers of small molecules on Ru, Rh, Ir and NiAl, derived from measurements (three are those of functionals that match molecular beams, one of them RPBE), the mean absolute error was 0.41 eV (46% of the mean size) in rev-vdW-DF2, 0.50 (55%) in r²SCAN+rVV10, 0.35 (39%) in optB88-vdW and 0.16 (18%) in RPBE. On average rev-vdW-DF2 put the 7 from the gas 0.56 eV (77%) too low, the 5 splittings on the surface 0.29 eV (31%) too low and the 3 recombinations 0.28 eV (22%) too high. In rev-vdW-DF2, 29 differences between them of over 0.2 eV (0.87 on average) were 58% off, and 86% had the right sign. So rev-vdW-DF2 missed our pass mark (0.2 eV and 25%, with differences under 50% off and 85% right in sign). RPBE met it. Trends between faces are barely tested. No measured case had a halogen, a precursor or a large ligand, or was on Mo or a silicide.", "A random 162 steps were searched again on PET-MAD alone, about three times as hard and from another seed. In rev-vdW-DF2 its top was over 0.1 eV lower (about 14% of a typical barrier) in 24, and that much higher in 11. Only 10 of the lower ones were converged saddles that lead to the products, and those were at most 0.5 eV lower.", "As a test of the program alone, VASP made r²SCAN+rVV10 single points on the same structures for 1099 steps of smaller fragments without spin. Its barriers differed from our DFT code's by a mean 0.004 eV (0.6% of their mean size), and by at most 0.03."], "outcome": "The top is a saddle that was converged on DFT's forces, with a negative curvature along its mode. DFT relaxations from its two sides gave the structures before and after it. Those could stop at 0.05 eV/Å, so either may be a shelf and no true minimum.", "top_above_the_reactants_eV": {"rev-vdW-DF2": 1.06, "r²SCAN+rVV10": 1.06, "optB88-vdW": 1.1, "RPBE": 1.04, "range": "0.06 eV, 6% of their mean size (0.04 eV without RPBE)"}, "top_above_the_free_molecule_eV": {"rev-vdW-DF2": -0.36, "r²SCAN+rVV10": -0.6, "optB88-vdW": -0.18, "RPBE": 0.37, "range": "0.97 eV, 257% of their mean size (0.42 eV without RPBE)", "signs": "differ, but only by RPBE's"}, "reaction_energy_eV": {"rev-vdW-DF2": 0.1, "r²SCAN+rVV10": -0.01, "optB88-vdW": 0.05, "RPBE": 0.02, "range": "0.11 eV, of values near zero (0.11 eV without RPBE)", "signs": "too near zero to tell"}, "rates": {"about": "By transition-state theory, at kT/h over the highest in free energy of the top and the two sides, with no tunnelling, diffusion or count of equivalent paths. Where two fragments meet, a constant is per site, and is to be multiplied by both coverages. The adsorbate's atoms vibrate harmonically on a rigid slab, with imaginary modes and those under 50 cm⁻¹ raised to that, which understates the entropy of what is loosely bound.", "°C": [200, 300, 400], "forward": {"rev-vdW-DF2_zero_point_change_to_the_top_eV": -0.16, "rev-vdW-DF2_prefactor_over_the_top_at_300_°C_per_s": "2.3e+13", "log10_rate_constant_per_s": {"rev-vdW-DF2": [3.7, 5.5, 6.7], "r²SCAN+rVV10": [3.7, 5.4, 6.7], "optB88-vdW": [3.3, 5.1, 6.4], "RPBE": [3.9, 5.6, 6.8], "range": [0.6, 0.5, 0.4], "range_without_RPBE": [0.4, 0.4, 0.3]}}, "backward": {"rev-vdW-DF2_zero_point_change_to_the_top_eV": -0.05, "rev-vdW-DF2_prefactor_over_the_top_at_300_°C_per_s": "2.4e+12", "log10_rate_constant_per_s": {"rev-vdW-DF2": [2.7, 4.4, 5.6], "r²SCAN+rVV10": [1.4, 3.3, 4.7], "optB88-vdW": [1.8, 3.6, 4.9], "RPBE": [2.0, 3.8, 5.1], "range": [1.3, 1.1, 0.9], "range_without_RPBE": [1.3, 1.1, 0.9]}}, "from_the_gas": {"about": "Of an ideal gas that is trapped at every collision, and then either leaves or takes this step, on 15 sites a nm².", "collisions_per_site_and_s_at_10_Pa": [16000.0, 14000.0, 13000.0], "log10_chance_per_collision": {"rev-vdW-DF2": [0.0, -0.1, -0.3], "r²SCAN+rVV10": [0.0, 0.0, 0.0], "optB88-vdW": [-0.7, -1.1, -1.4], "RPBE": [-6.5, -5.9, -5.5], "range": [6.5, 5.9, 5.5], "range_without_RPBE": [0.7, 1.1, 1.4]}}}, "in_rev-vdW-DF2": {"apart": {"HCN*": "C to 2 Ir; N to 2 Ir", "CN*": "C to 2 Ir; N to 1 Ir", "H*": "H to 1 Ir"}, "along_the_path": {"before": {"eV_against_the_top_on_the_structures_mesh": -1.08, "parting_C1–H2_Å": 1.1, "bonded": "C to 2 Ir; N to 2 Ir"}, "top": {"eV_against_the_top_on_the_structures_mesh": 0.0, "parting_C1–H2_Å": 1.32, "bonded": "C to 3 Ir; H to 1 Ir; N to 1 Ir"}, "after": {"eV_against_the_top_on_the_structures_mesh": -0.71, "parting_C1–H2_Å": 2.9, "bonded": "C to 3 Ir; H to 2 Ir; N to 1 Ir"}}, "at_the_top": {"bonds_to_the_slab_Å": {"C1–Ir(s)": [2.04, 2.21, 2.21], "H2–Ir(s)": [1.78], "N3–Ir(s)": [2.08]}, "own_bonds_Å": {"C1–H2": 1.32, "C1–N3": 1.28}, "bader_charge_e": -0.5, "bader_charges_e": {"C1": 0.34, "H2": 0.06, "N3": -0.89}, "work_function_eV": {"clean": 5.75, "with_it": 5.82}, "d_band_centre_of_the_bonded_atoms_when_clean_eV": -2.13, "largest_move_of_a_slab_atom_Å": 0.12, "wavenumbers_cm-1": "492i 158 206 284 359 536 781 1367 1640", "structure_Å": "C1 0.00 0.00 1.47; H2 0.08 1.28 1.79; N3 -0.91 -0.67 2.07; Ir(s) 1.32 -0.72 0.09; Ir(s) -0.12 1.71 0.07; Ir(s) -1.56 -0.73 0.09"}}, "notes": ["No barrier was sought between the gas and its adsorbed state."], "run_times": ["a search for a fragment's poses with the learned potential PET-MAD (99 atoms): 209 s on 16 vCPUs (AMD EPYC).", "a search for a step's saddles with the learned potential PET-MAD (99 atoms): 714 s on 16 vCPUs (AMD EPYC).", "rev-vdW-DF2 search for a saddle and its ends in our DFT code, with the learned potential PET-MAD choosing the steps, 2 runs (99 atoms): 635 to 1,343 s each on 16 vCPUs (AMD EPYC).", "rev-vdW-DF2 relaxation of a slab in our DFT code (96 atoms): 58 s on 16 vCPUs (AMD EPYC).", "rev-vdW-DF2 single point on a slab in our DFT code, with a search for lower electronic states, 3 runs (96 to 99 atoms): 30 to 516 s each on 16 vCPUs (AMD EPYC).", "r²SCAN+rVV10 single point on a slab in our DFT code, with a search for lower electronic states, 2 runs (96 to 99 atoms): 206 to 247 s each on 16 vCPUs (AMD EPYC).", "optB88-vdW single point on a slab in our DFT code, with a search for lower electronic states, 2 runs (96 to 99 atoms): 52 to 76 s each on 16 vCPUs (AMD EPYC).", "RPBE single point on a slab in our DFT code, with a search for lower electronic states, 2 runs (96 to 99 atoms): 39 to 64 s each on 16 vCPUs (AMD EPYC).", "searches for saddles and their ends with a learned potential, and not DFT (99 atoms): 21 s on one shared H100.", "rev-vdW-DF2 force constants of an adsorbate by finite differences in our DFT code (99 atoms): 384 s on 16 vCPUs (AMD EPYC)."]}